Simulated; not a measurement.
{"formula": "Sc12Fe6Sn", "space_group": "Im-3", "property": "relaxed structure and formation energy", "method": {"name": "r²SCAN", "program": "dft", "known_error": "On magnetic metals in our tests, it missed measured formation enthalpies by 0.08 eV per atom and volumes by 2% on average. Its competing phases and elements may have used any of our builds. Put on one zero, their energies agreed within 0.13 meV per atom in nine of ten, but about one magnetic run in fifty ended in another state."}, "notes": ["A learned potential took the relaxation's first steps, and DFT finished it. No distortion of lower symmetry was looked for, except any that an order of spins or orbitals brings, so the crystal may be unstable against one.", "The values with spin–orbit coupling rest on a further run, with no atom moved and the spins started along c. All the others leave it out.", "The hull is built from a list of measured and predicted phases of these elements, in the same method. Most of those were relaxed by a learned potential and then loosely by DFT, which in a few left the potential's cell as it was.", "In our tests the cohesive energies of 22 transition metals missed by 0.4 eV per atom on average, and a compound carries its elements' errors in proportion.", "The states at the Fermi level are averaged over about 0.1 eV.", "The formation energy is relative to hcp Sc (ferromagnetic in r²SCAN, unlike the real metal; the moments lower that metal by about 40 meV per Sc atom), ferromagnetic bcc Fe and grey Sn.", "Our list of phases has no other structure of this formula, so none was compared.", "r²SCAN puts the magnetic metals Cr, Fe and Co too low in energy beside many of their compounds, so one that has been made can seem unstable, most of all where that element is among its competing phases. In our tests, the formation energies of CoSb, Co₂P, Zr₂Co, HfCo₂, FeGe, FeSi and Cr₃Si lay about 0.1 to 0.2 eV per atom above measured ones, but those of Pt's alloys with Cr or Fe (CrPt₃, FePt, FePt₃ and Fe₃Pt) lay about as far below. r²SCAN puts grey tin, the reference for Sn, about 0.1 eV per atom too far below white tin, the metal (against the real difference in Mehl et al., arXiv:2010.07168). So a metal's formation energy can be about 0.1 eV too high for each Sn atom, as our fit to measured intermetallics also finds, with a wide scatter. That changes its energy above the hull only where elemental Sn is a competing phase.", "r²SCAN can give a metal moments that are too large, or that the real one lacks, and can choose the wrong order."], "structure": {"cell": {"a": 9.097}, "sites": [["Sc", "24g", 0, 0.1957, 0.2933], ["Fe", "12e", 0.1173, 0, 0.5], ["Sn", "2a", 0, 0, 0]], "relaxed_in": "r²SCAN", "before_relaxation": {"source": "a calculated one from the Alexandria database", "space_group": "Im-3", "cell": {"a": 9.032}, "sites": [["Sc", "24g", 0, 0.1965, 0.2951], ["Fe", "12e", 0.1173, 0, 0.5], ["Sn", "2a", 0, 0, 0]]}}, "values": {"formation_energy_eV_per_atom": -0.09, "energy_above_hull_meV_per_atom": 95, "cohesive_energy_eV_per_atom": 4.28, "band_gap_eV": 0.0, "states_at_fermi_level_per_eV_per_atom": 0.85, "unenhanced_sommerfeld_coefficient_mJ_per_K2_per_mol_of_atoms": 2.01, "density_g_per_cm3": 4.38, "volume_Å3_per_atom": 19.81, "magnetic_order": "ferromagnetic", "kind_of_order_is_decided_in_this_method": true, "net_moment_μB_per_formula_unit": 7.73, "formation_energy_with_spin_orbit_eV_per_atom": -0.091, "band_gap_with_spin_orbit_eV": 0.0, "states_at_fermi_level_with_spin_orbit_per_eV_per_atom": 0.86, "dimensions_of_bonding": 3, "is_polar": false, "nearest_neighbours_Å": {"Fe–Fe": 2.13, "Sc–Fe": 2.54, "Sc–Sn": 3.21}, "neighbours": {"Sc": "4 Fe (1 at 2.54, 2 at 2.80 and 1 at 3.20 Å), 1 Sn at 3.21 Å and 9 Sc (4 at 3.33, 4 at 3.35 and 1 at 3.56 Å)", "Fe": "1 Fe at 2.13 Å and 8 Sc (2 at 2.54, 4 at 2.80 and 2 at 3.20 Å)", "Sn": "12 Sc at 3.21 Å [icosahedron]"}, "lowest_mixture_of_other_formulas": [{"formula": "ScFe2", "space_group": "Fd-3m", "share_of_atoms": 0.474, "formation_energy_eV_per_atom": -0.164, "structure_is_from": "the Materials Project"}, {"formula": "Sc", "share_of_atoms": 0.316}, {"formula": "Sc3Sn", "space_group": "P6_3/mmc", "share_of_atoms": 0.21, "formation_energy_eV_per_atom": -0.509, "structure_is_from": "the Materials Project"}], "energy_above_that_mixture_meV_per_atom": 95}, "run_times": {"relaxation_and_ground_state": ["The learned potential PET-OMat, first guess at the structure, which DFT may not use (19 atoms): 12 s on 4 vCPUs (Intel Xeon).", "r²SCAN single point, 3 runs (19 atoms): from 21 s (5×5×5 k-mesh, light settings) to 47 s (108 k-points, spin-polarised, light settings) on 4 vCPUs (Intel Xeon), summing to 95 s.", "r²SCAN single point, 16 runs (spin-polarised): from 5 s (19 atoms, 5×5×5 k-mesh, light settings) to 1.9 min (76 atoms, 64 k-points, light settings) on 16 vCPUs, summing to 6.9 min.", "r²SCAN relaxation, 2 runs (spin-polarised): 13 s (19 atoms, 5×5×5 k-mesh, 6 steps) and 2.1 min (38 atoms, 54 k-points, 5 steps) on 16 vCPUs.", "r²SCAN single point with band energies (19 atoms, 256 k-points, bands at 43 k-points, spin-polarised): 19 s on 16 vCPUs (AMD EPYC).", "r²SCAN single point with density of states (19 atoms, 4×4×4 k-mesh, 8×8×8 k-mesh for the density of states, spin-polarised): 23 s on 16 vCPUs (AMD EPYC).", "r²SCAN+SOC single point with density of states (19 atoms, 4×4×4 k-mesh, 8×8×8 k-mesh for the density of states): 87 s on 16 vCPUs (AMD EPYC).", "Together these used 3.2 vCPU-hours."]}}